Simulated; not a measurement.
{"formula": "Ba2CaAl2P4", "space_group": "C2/m", "property": "point defect", "of": {"defect": "Si on Al's site"}, "method": {"name": "HSE06 supercell at one k-point, with the atoms held where r²SCAN+rVV10 left them after a search in PBEsol, and corrected for its size", "program": "VASP 6.6.1, with our DFT code for the band gap and the permittivities, and pydefect 0.10.1 for the correction"}, "notes": ["Charges from +1 to −1 were calculated, in a supercell of 54 atoms whose images lie 10.7 Å apart. There, at one mean-value k-point, away from Γ, VASP relaxed twelve defect structures with PBEsol, and then, with r²SCAN+rVV10, the best at each charge that the defect held. A relaxation stops, often at its first step in the second functional, once it is predicted to gain under 4 meV more in the first or 8 meV in the second, and that gain is counted. One that runs out of steps may have up to 50 meV left. The size correction (after Kumagai and Oba) uses a static permittivity of 14.5 to 17.1 by axis.", "Only the nearest neighbours are listed, so longer bonds may be left out.", "A shallow level's depth isn't the hybrid's own, since the model takes its mass and permittivity from the study in r²SCAN."], "caution": "The crystal's structure or ground state is in some doubt; see the notes after the results.", "structure": {"cell": {"a": 15.568, "b": 4.015, "c": 7.581, "beta": 109.69}, "sites": [["Ba", "4i", 0.1233, 0, 0.5421], ["Ca", "2a", 0, 0, 0], ["Al", "4i", 0.329, 0, 0.0229], ["P", "4i", 0.2109, 0, 0.1747], ["P", "4i", 0.4723, 0, 0.2469]], "relaxed_in": "r²SCAN+rVV10", "starting_structure": "a calculated one from the Alexandria database"}, "values": {"host_band_gap_eV": 1.01, "stable_charges": [1, 0], "transition_levels": [{"charges": "+1/0", "above_valence_band_eV": 1.0, "below_conduction_band_eV": 0.02, "kind": "shallow donor"}]}, "ground_state": {"method": "r²SCAN+rVV10", "program": "our DFT code", "energy_above_hull_meV_per_atom": 6, "magnetic_order": "none"}, "notes_on_the_results": {"notes": ["VASP then ran HSE06 on two of the defect's structures and on the perfect cell, with the atoms held. Those are the states that were stable in r²SCAN or might become so, and the hybrid hasn't tested any other charge. The valence-band top is the perfect cell's highest level, moved by r²SCAN's step from its k-point to the true top, and the gap of 1.0 eV is HSE06's by our DFT code.", "As the Fermi level rises through the gap, the defect's charge goes from +1 to 0. (+1/0) is shallow: no deeper state of its electron was found, and a hydrogen-like model with a calculated band mass of 0.34 free-electron masses binds it by roughly 0.018 eV. No negative state was found to be stable in the gap.", "Counting from the valence-band top, the study from r²SCAN+rVV10's energies, in the same gap, has (+1/0) shallow, about 0.018 eV from the conduction-band bottom by a hydrogen-like model.", "At a charge of +1, it has 4 P at 2.18 to 2.36 Å, where Al had 4 P at 2.30 to 2.48 Å.", "The remaining notes are on the crystal's structure and ground state.", "At its size, the gap in r²SCAN+rVV10 is typically 20 to 40% too narrow, by our tests, and can be under half the real one."], "on_the_method": {"known_error": "Twenty donors' levels were 0.13 eV from measured ones on average, but the eight deeper than 0.1 eV were 0.3 off and the worst 1.2."}}, "run_times": {"this_property": ["Our DFT code, r²SCAN single point, 2 runs (9 atoms): 9 s (48 k-points) and 17 s (200 k-points) on 4 vCPUs (AMD EPYC).", "Our DFT code, r²SCAN single point with band energies (9 atoms, 108 k-points, bands at 179 k-points): 9 s on 16 vCPUs (AMD EPYC).", "Our DFT code, r²SCAN single point with band energies, 2 runs (9 atoms, 108 k-points): 12 s (bands at 37 k-points) and 20 s (bands at 32 k-points) on 4 vCPUs (AMD EPYC).", "Our DFT code, HSE06 single point with band energies (9 atoms, 80 k-points, bands at 3 k-points): 2.0 min on 16 vCPUs (AMD EPYC).", "Our DFT code, r²SCAN single point with band energies (9 atoms, 96 k-points, bands at 4 k-points): 12 s on 4 vCPUs (AMD EPYC).", "Our DFT code, r²SCAN DFPT Γ-point phonons, permittivity and Born charges with their ground state (9 atoms, 200 k-points, 945-point k-mesh for the density and further k-points of its own for the field's response): 1.7 min on 16 vCPUs (AMD EPYC).", "pydefect, finite-size charge corrections, 18 runs: 2 to 4 s each on 4 vCPUs (Intel Xeon), summing to 40 s.", "Its runs, timed or not, include those on the perfect crystal, and the semilocal search for the defect's structures."]}}